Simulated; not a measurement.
{"formula": "Ti3VS6", "space_group": "R-3", "property": "magnetic moments under pressure", "method": {"name": "r²SCAN, from cells of slightly less and more volume with the shape and atoms relaxed, at 0 K", "program": "dft", "known_error": "In our tests of r²SCAN on three strongly magnetic metals, the net moment's fall with pressure was within 12% of the measured one in two of them, but three times too small in YFe₂, and in 29 crystals whose d ln m/d ln V was 1 or more, another meta-GGA found no magnetic order in half, and typically differed by a factor of two in the rest."}, "notes": ["The remaining notes are on the crystal's structure and ground state.", "Without a U, r²SCAN can turn an insulating sulfide or selenide with moments into a metal, as r²SCAN did GaV₄S₈ in our tests, though most such metals had no gap in HSE06 either.", "r²SCAN can give a metal moments that are too large, or that the real one lacks, and can choose the wrong order."], "caution": "Some of these results are doubtful; see the notes after them.", "structure": {"cell": {"a": 5.921, "c": 17.581}, "sites": [["Ti", "3a", 0, 0, 0], ["Ti", "6c", 0, 0, 0.3298], ["V", "3b", 0, 0, 0.5], ["S", "18f", 0.003, 0.3381, 0.2509]], "relaxed_in": "r²SCAN", "starting_structure": "a calculated one from the Materials Project"}, "values": {"log_moment_slope_with_log_volume": null, "hydrostatic_bulk_modulus_GPa": 67.7}, "ground_state": {"method": "r²SCAN", "program": "dft", "energy_above_hull_meV_per_atom": 0, "magnetic_order": "antiferromagnetic"}, "notes_on_the_results": {"notes": ["With 2% less and more volume (steps of 0.02 in ln V), and the shape and atoms relaxed, in the same magnetic order, the pressure changes by +1.38 and −1.32 GPa, which is a bulk modulus of 67.7 GPa. Each 1% of volume changes a by 0.30% and c by 0.39%.", "The integral of the spin density's size, which is 0.34 μB per atom, changes by −8.79% when squeezed and by +5.06% when stretched. Those make no single slope, as where the spin state changes. The squeezed side alone gives a d ln m/d ln V of 4.40 and the stretched side 2.53, and neither counts as a result.", "The remaining notes are on the crystal's structure and ground state.", "In its magnetic order, a distortion strains the crystal by up to 0.3% and shifts atoms by up to 0.03 Å, which is averaged out in the structure that is given."]}, "run_times": {"this_property": ["r²SCAN relaxation in a fixed cell, 11 runs (20 atoms, 280 k-points, spin-polarised): from 87 s to 8.1 min (both of those: 4 steps) on 16 vCPUs, summing to 44 min."]}}